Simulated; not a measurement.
{"formula": "NH4Eu(SO4)2", "space_group": "P2_1/c", "property": "a calculation that gave no result", "of": {"calculation": "magnetocrystalline anisotropy", "settings": {"functional": "r2SCAN", "self-consistent": true}}, "method": {"name": "magnetocrystalline anisotropy, for the crystal as relaxed in r²SCAN+rVV10", "program": "dft"}, "notes": ["The remaining notes are on the crystal's structure and ground state.", "r²SCAN puts Eu's filled 4f levels too high, which narrows the gap of a compound of divalent Eu or closes it, and its volume can be 5% too small. It also binds trivalent Eu too weakly, by about 0.6 eV for each Eu atom beyond its usual error, in our test against measurement.", "Beside the open 4f shell of trivalent Ce, Eu or Yb, the gap in r²SCAN+rVV10 usually opens at the 4f levels, and was 4 to 8 times too narrow in our tests on five oxides.", "r²SCAN+rVV10 can choose the wrong magnetic order, or give one to a crystal that really has none."], "caution": "The crystal's structure or ground state is in some doubt; see the notes after the results.", "structure": {"cell": {"a": 8.694, "b": 7.09, "c": 10.661, "beta": 91.76}, "sites": [["N", "4e", 0.0695, 0.1483, 0.3408], ["H", "4e", 0.0174, 0.6018, 0.1047], ["H", "4e", 0.0322, 0.138, 0.2487], ["H", "4e", 0.0927, 0.2133, 0.8631], ["H", "4e", 0.1653, 0.0667, 0.3549], ["Eu", "4e", 0.4458, 0.6719, 0.6519], ["S", "4e", 0.2317, 0.6655, 0.4165], ["S", "4e", 0.3212, 0.1681, 0.6117], ["O", "4e", 0.1031, 0.5467, 0.3777], ["O", "4e", 0.1556, 0.1537, 0.6067], ["O", "4e", 0.2078, 0.7383, 0.0382], ["O", "4e", 0.2658, 0.6918, 0.8195], ["O", "4e", 0.3716, 0.1619, 0.188], ["O", "4e", 0.3728, 0.549, 0.4449], ["O", "4e", 0.3857, 0.1697, 0.4857], ["O", "4e", 0.3968, 0.01, 0.6854]], "relaxed_in": "r²SCAN+rVV10", "starting_structure": "a measured one from the Crystallography Open Database"}, "ground_state": {"method": "r²SCAN+rVV10", "program": "dft", "energy_above_hull_meV_per_atom": 0, "magnetic_order": "ferromagnetic", "kind_of_order_is_decided_in_this_method": false}, "notes_on_the_results": {"notes": ["The anisotropy is not settled, since the spins' response to spin–orbit coupling comes out unstable. An unstable response may be the method's fault, or the calculated collinear order may be no minimum.", "The remaining notes are on the crystal's structure and ground state.", "Its Eu has a moment of about 6 μB, which marks it as trivalent, or nearly so. The real trivalent ion has no moment in its ground state, since its orbital moment, which is left out here, cancels its spin. r²SCAN+rVV10 also puts its one empty majority-spin 4f level at or just above the Fermi level, which closes any real gap or makes it far too narrow.", "The magnetic order is undecided, since the lowest states are too close to rank with confidence."]}, "run_times": {"this_calculation": ["r²SCAN single point with force-theorem magnetic anisotropy, stopped by an error, 3 runs (64 atoms, 24 k-points, spin-polarised): 2.6 to 5.4 min each on 16 vCPUs (AMD EPYC), summing to 12 min."]}}